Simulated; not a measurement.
{"material": "amorphous La₀.₇Al₀.₃O₀.₉₁N₀.₃₉ on Ge", "family": "amorphous insulators on silicon, germanium and other cubic channels", "design": {"channel": "Ge", "host": "La", "guest": "Al", "share": 0.3, "nitrogen": 0.3}, "what": "one periodic stack of amorphous La₀.₇Al₀.₃O₀.₉₁N₀.₃₉ and Ge(001), with two interfaces", "formula": "Al16La37Ge88N25O58", "method": "A stack is periodic, with two abrupt interfaces on Ge(001), and has no native oxide, interlayer, hydrogen or fixed charge. The insulator has just enough extra anions to take the electrons of the faces' cut bonds. The insulator was melted and quenched between the faces by the learned potential PET-MAD, with every mass set to 25 u, under restraints that keep the channel whole, its back bonds free of anions, the anions apart and the film unpolarised. Then r²SCAN relaxed it for up to about eight steps at one k-point, with the channel's inner planes held, and lined up the two sides by the potentials at their atoms. The insulator's edges are medians over 6 cells of the glass alone, which PET-MAD quenched and r²SCAN relaxed. They are from PBE0 with 1/ε∞ of exact exchange, in one snapshot of PET-MAD's zero-point and 300 K vibrations. The channel's edges are HSE06's at r²SCAN's lattice, with the valence edge raised as spin–orbit coupling raises r²SCAN's. The code is our DFT code, but for the channel's lattice and spin–orbit shift and the glass's ε∞, which are VASP's.", "check_against_measurements": {"summary": "This method failed its check, against internal photoemission from one group on 12 channels and photoemission from seven groups on silicon. Between channels, a change in the insulator's conduction edge over the channel's valence edge was 0.68 eV off (root mean square), where 0.5 was allowed and predicting no change gives 0.70. A change of insulator was 0.69 eV off for electrons, against 0.64, and 0.87 for holes, against 0.92. Without silica, both were about twice as far off as predicting no change. Against internal photoemission, the conduction edges of insulators other than silica lay 0.5 eV too low on silicon, on average, and 0.5 eV too high on germanium. Barriers for holes were 0.7 eV too high on average, and Al₂O₃'s and HfO₂'s on silicon 0.9 to 2.3 eV too high. Nine of the alloy channels weren't compared, SiGe among them. The channel's gap, which the barrier for electrons subtracts, is unchecked, as are the density, the permittivity and the bonds.", "properties": {}}, "caveats": ["The potential feels no long-range field, and it sets where the ions near the interface end up, and so the interface's dipole. Melting eight pairs again in r²SCAN moved their mean barriers by up to 0.7 eV, and the standard errors leave that out.", "A stack has a gap if r²SCAN gives it over 0.3 eV at its one k-point. The others are averaged in, and the mean is unsound if they are the majority.", "By our own rule, a cell is partly crystallised if its cations' strongest Bragg peak is over half a perfect crystal's. Glassy ones have 0.15 to 0.4 of it, and some lie between.", "The hybrid's gaps of these glasses can miss those of real films by about 2 eV either way. Silica's is 9.9 eV against a measured 8.9 (Afanas'ev and Stesmans, 2000)."], "against_photoemission": "This very pair wasn't compared. In the check's Hf₂La₂O₇ on Ge, the insulator's conduction edge over the channel's valence edge is 0.71 eV above one group's measured value, and the barrier for holes is 0.65 eV below what follows from that group's gap of the insulator. Nitrogen moves the valence edge, and this design may miss by another amount.", "this_stack": {"electron_barrier_ev": null, "hole_barrier_ev": null, "r2scan_gap_at_one_k_point_ev": 0.132}, "mean_of_all_stacks": {"electron_barrier_ev": null, "hole_barrier_ev": null, "percent_with_a_gap": 20.0}, "partly_crystallised": false, "strongest_bragg_peak_of_the_cations": 0.218, "mean_atom_of_the_channel_faces": {"bonds_to_insulator_anions": 1.688, "bonds_to_insulator_cations": 0.0, "bonds_along_the_face": 0.25, "share_with_under_four_bonds": 0.062}, "largest_force_left_ev_angstrom": 0.184, "quench_ps": 13.8, "structure_from_learned_potential": {"lattice_angstrom": [[11.361, 0.0, 0.0], [0.0, 11.361, 0.0], [0.0, 0.0, 33.092]], "sites_fractional": [["Ge", 0.019, 0.0193, 0.4312], ["Ge", 0.2153, 0.2357, 0.4288], ["Ge", 0.0135, 0.5134, 0.4282], ["Ge", 0.2353, 0.7095, 0.4299], ["Ge", 0.5527, 0.0464, 0.4284], ["Ge", 0.7157, 0.2046, 0.4295], ["Ge", 0.5041, 0.5012, 0.4366], ["Ge", 0.7419, 0.7151, 0.4384], ["Ge", 0.1218, 0.377, 0.3836], ["Ge", 0.3788, 0.1284, 0.39], ["Ge", 0.1302, 0.8685, 0.3904], ["Ge", 0.386, 0.6139, 0.387], ["Ge", 0.6256, 0.3755, 0.389], ["Ge", 0.873, 0.1187, 0.3866], ["Ge", 0.6337, 0.8689, 0.393], ["Ge", 0.8703, 0.6219, 0.3867], ["Ge", 0.9954, 0.2484, 0.3435], ["Ge", 0.2527, 0.9992, 0.3464], ["Ge", 0.9987, 0.7515, 0.3454], ["Ge", 0.2528, 0.4998, 0.3431], ["Ge", 0.4993, 0.2534, 0.3447], ["Ge", 0.749, 0.9931, 0.3445], ["Ge", 0.5021, 0.7541, 0.3461], ["Ge", 0.7494, 0.4959, 0.3437], ["Ge", 0.125, 0.125, 0.3004], ["Ge", 0.375, 0.375, 0.3004], ["Ge", 0.125, 0.625, 0.3004], ["Ge", 0.375, 0.875, 0.3004], ["Ge", 0.625, 0.125, 0.3004], ["Ge", 0.875, 0.375, 0.3004], ["Ge", 0.625, 0.625, 0.3004], ["Ge", 0.875, 0.875, 0.3004], ["Ge", 0.0, 0.0, 0.2575], ["Ge", 0.25, 0.25, 0.2575], ["Ge", 0.0, 0.5, 0.2575], ["Ge", 0.25, 0.75, 0.2575], ["Ge", 0.5, 0.0, 0.2575], ["Ge", 0.75, 0.25, 0.2575], ["Ge", 0.5, 0.5, 0.2575], ["Ge", 0.75, 0.75, 0.2575], ["Ge", 0.125, 0.375, 0.2146], ["Ge", 0.375, 0.125, 0.2146], ["Ge", 0.125, 0.875, 0.2146], ["Ge", 0.375, 0.625, 0.2146], ["Ge", 0.625, 0.375, 0.2146], ["Ge", 0.875, 0.125, 0.2146], ["Ge", 0.625, 0.875, 0.2146], ["Ge", 0.875, 0.625, 0.2146], ["Ge", 0.0, 0.25, 0.1717], ["Ge", 0.25, 0.0, 0.1717], ["Ge", 0.0, 0.75, 0.1717], ["Ge", 0.25, 0.5, 0.1717], ["Ge", 0.5, 0.25, 0.1717], ["Ge", 0.75, 0.0, 0.1717], ["Ge", 0.5, 0.75, 0.1717], ["Ge", 0.75, 0.5, 0.1717], ["Ge", 0.125, 0.125, 0.1287], ["Ge", 0.375, 0.375, 0.1287], ["Ge", 0.125, 0.625, 0.1287], ["Ge", 0.375, 0.875, 0.1287], ["Ge", 0.625, 0.125, 0.1287], ["Ge", 0.875, 0.375, 0.1287], ["Ge", 0.625, 0.625, 0.1287], ["Ge", 0.875, 0.875, 0.1287], ["Ge", 0.0026, 0.997, 0.0862], ["Ge", 0.2568, 0.2497, 0.0846], ["Ge", 0.0073, 0.4923, 0.0835], ["Ge", 0.2542, 0.7506, 0.0847], ["Ge", 0.5053, 0.9971, 0.0859], ["Ge", 0.7534, 0.2555, 0.0851], ["Ge", 0.5004, 0.5007, 0.0845], ["Ge", 0.7628, 0.746, 0.0874], ["Ge", 0.1427, 0.3749, 0.0384], ["Ge", 0.3941, 0.1327, 0.0429], ["Ge", 0.1309, 0.8782, 0.0421], ["Ge", 0.3918, 0.6395, 0.0408], ["Ge", 0.6371, 0.3896, 0.0404], ["Ge", 0.8989, 0.1429, 0.046], ["Ge", 0.6506, 0.8829, 0.0468], ["Ge", 0.8875, 0.6272, 0.0418], ["Ge", 0.0382, 0.2281, 0.995], ["Ge", 0.2453, 0.0267, 0.0033], ["Ge", 0.037, 0.724, 0.9966], ["Ge", 0.2564, 0.5252, 0.9971], ["Ge", 0.5372, 0.2436, 0.9976], ["Ge", 0.7693, 0.0255, 0.0054], ["Ge", 0.5642, 0.7406, 0.0022], ["Ge", 0.7102, 0.5693, 0.0026], ["O", 0.1845, 0.6874, 0.6532], ["O", 0.262, 0.3157, 0.4729], ["O", 0.281, 0.3162, 0.6628], ["O", 0.3058, 0.9383, 0.9633], ["La", 0.7426, 0.4424, 0.4896], ["N", 0.1155, 0.6202, 0.4532], ["Al", 0.1433, 0.2298, 0.7703], ["O", 0.194, 0.0783, 0.6089], ["O", 0.8103, 0.0465, 0.785], ["O", 0.8099, 0.421, 0.8924], ["N", 0.5553, 0.8123, 0.9538], ["La", 0.7609, 0.8415, 0.915], ["O", 0.5292, 0.0486, 0.4813], ["O", 0.6853, 0.2346, 0.6401], ["O", 0.8207, 0.0738, 0.7051], ["O", 0.5457, 0.8109, 0.5153], ["O", 0.4192, 0.3054, 0.7945], ["O", 0.0247, 0.4565, 0.6228], ["La", 0.6597, 0.2114, 0.573], ["La", 0.3834, 0.7513, 0.7025], ["O", 0.4585, 0.7924, 0.6308], ["La", 0.1787, 0.4805, 0.5125], ["O", 0.9282, 0.8676, 0.8689], ["O", 0.7118, 0.6617, 0.8717], ["O", 0.4474, 0.6138, 0.5283], ["N", 0.7058, 0.6015, 0.5425], ["O", 0.0253, 0.1327, 0.7572], ["N", 0.7761, 0.6203, 0.6296], ["O", 0.8706, 0.1729, 0.8598], ["La", 0.187, 0.2934, 0.6042], ["Al", 0.2635, 0.7336, 0.7895], ["O", 0.6549, 0.872, 0.8068], ["La", 0.3978, 0.9917, 0.591], ["O", 0.7063, 0.5875, 0.7712], ["La", 0.9977, 0.0253, 0.8258], ["Al", 0.8543, 0.9208, 0.6915], ["O", 0.071, 0.4628, 0.8856], ["Al", 0.6991, 0.5293, 0.9013], ["O", 0.1611, 0.3683, 0.7467], ["N", 0.1439, 0.8399, 0.8072], ["La", 0.0645, 0.9521, 0.9309], ["Al", 0.8728, 0.1484, 0.7485], ["O", 0.2714, 0.1452, 0.7552], ["N", 0.096, 0.6565, 0.5556], ["La", 0.2936, 0.9477, 0.8421], ["O", 0.6264, 0.3006, 0.8376], ["La", 0.9877, 0.6929, 0.6234], ["N", 0.9791, 0.5995, 0.5475], ["La", 0.8535, 0.3446, 0.6569], ["N", 0.6658, 0.0262, 0.8977], ["La", 0.7831, 0.2137, 0.9206], ["N", 0.8493, 0.8283, 0.7408], ["Al", 0.3934, 0.7676, 0.5169], ["O", 0.2487, 0.8952, 0.7059], ["La", 0.0863, 0.6938, 0.8604], ["O", 0.8123, 0.401, 0.5796], ["La", 0.3193, 0.6527, 0.6046], ["O", 0.678, 0.442, 0.6977], ["N", 0.411, 0.8024, 0.7864], ["N", 0.9603, 0.2876, 0.9523], ["O", 0.5503, 0.4938, 0.9025], ["La", 0.7516, 0.9561, 0.5181], ["N", 0.2332, 0.6409, 0.7452], ["La", 0.77, 0.639, 0.7007], ["O", 0.7573, 0.5682, 0.9507], ["Al", 0.5917, 0.6633, 0.5105], ["O", 0.3843, 0.5583, 0.6737], ["La", 0.1757, 0.2721, 0.8913], ["Al", 0.5171, 0.9153, 0.781], ["O", 0.3161, 0.8212, 0.5581], ["O", 0.8476, 0.9973, 0.9595], ["O", 0.1911, 0.8207, 0.9002], ["La", 0.4908, 0.3906, 0.6616], ["La", 0.6091, 0.0724, 0.6798], ["O", 0.5253, 0.2092, 0.7287], ["La", 0.347, 0.747, 0.9358], ["N", 0.9871, 0.8932, 0.6625], ["O", 0.9703, 0.6148, 0.6965], ["N", 0.1132, 0.134, 0.4516], ["N", 0.557, 0.4643, 0.6015], ["Al", 0.9618, 0.4505, 0.5739], ["O", 0.418, 0.0579, 0.657], ["Al", 0.7383, 0.9232, 0.7621], ["La", 0.507, 0.6824, 0.8384], ["La", 0.0748, 0.7875, 0.7225], ["O", 0.9531, 0.9848, 0.4801], ["O", 0.9519, 0.4251, 0.4681], ["N", 0.4949, 0.2616, 0.9466], ["La", 0.2366, 0.0832, 0.6846], ["O", 0.0475, 0.3449, 0.5472], ["La", 0.9577, 0.2069, 0.5008], ["Al", 0.4843, 0.3632, 0.841], ["O", 0.9628, 0.7648, 0.9507], ["Al", 0.4663, 0.4656, 0.5558], ["O", 0.9891, 0.2106, 0.6405], ["O", 0.3463, 0.4953, 0.9536], ["Al", 0.7053, 0.5231, 0.5921], ["N", 0.3083, 0.4375, 0.5649], ["O", 0.5994, 0.9439, 0.7371], ["O", 0.7223, 0.8807, 0.6659], ["La", 0.6685, 0.104, 0.8342], ["O", 0.8561, 0.1135, 0.5538], ["N", 0.1432, 0.1199, 0.9749], ["La", 0.9307, 0.3735, 0.8298], ["O", 0.5602, 0.3797, 0.5223], ["N", 0.8261, 0.7527, 0.4831], ["O", 0.6245, 0.0019, 0.5826], ["Al", 0.4205, 0.1756, 0.767], ["Al", 0.4376, 0.3995, 0.9225], ["O", 0.1418, 0.0582, 0.8767], ["O", 0.2794, 0.6423, 0.8353], ["O", 0.449, 0.1737, 0.5608], ["La", 0.1778, 0.5006, 0.6935], ["La", 0.6357, 0.3916, 0.7639], ["O", 0.823, 0.2894, 0.762], ["La", 0.5018, 0.0222, 0.9354], ["O", 0.4894, 0.5023, 0.8144], ["N", 0.36, 0.3507, 0.8762], ["N", 0.8602, 0.8347, 0.564], ["La", 0.9842, 0.0312, 0.6088], ["O", 0.6503, 0.1211, 0.9855], ["O", 0.9647, 0.5755, 0.8173], ["N", 0.1464, 0.6234, 0.9741], ["O", 0.4278, 0.8545, 0.882], ["N", 0.6226, 0.6085, 0.4574], ["La", 0.0527, 0.7865, 0.5023], ["La", 0.6609, 0.8008, 0.6071], ["La", 0.8194, 0.7026, 0.8079], ["La", 0.442, 0.2331, 0.497], ["O", 0.2885, 0.7697, 0.4771], ["N", 0.1184, 0.2772, 0.8234], ["La", 0.9649, 0.4909, 0.9405], ["Al", 0.8366, 0.6931, 0.537], ["O", 0.4699, 0.0551, 0.7997], ["La", 0.2645, 0.4515, 0.8034], ["N", 0.7504, 0.229, 0.4828]]}, "structure_after_r2scan": {"lattice_angstrom": [[11.361, 0.0, 0.0], [0.0, 11.361, 0.0], [0.0, 0.0, 33.092]], "sites_fractional": [["Ge", 0.011, 0.0209, 0.4268], ["Ge", 0.209, 0.2308, 0.4261], ["Ge", 0.0055, 0.5142, 0.4275], ["Ge", 0.2225, 0.7113, 0.4296], ["Ge", 0.5488, 0.0526, 0.4271], ["Ge", 0.7094, 0.2104, 0.427], ["Ge", 0.4941, 0.4955, 0.4365], ["Ge", 0.7294, 0.7096, 0.437], ["Ge", 0.117, 0.3789, 0.3828], ["Ge", 0.3741, 0.1278, 0.3883], ["Ge", 0.1235, 0.8676, 0.3879], ["Ge", 0.3797, 0.616, 0.3871], ["Ge", 0.6172, 0.3781, 0.387], ["Ge", 0.8669, 0.1242, 0.3836], ["Ge", 0.6266, 0.8702, 0.3926], ["Ge", 0.8628, 0.6204, 0.3854], ["Ge", 0.9951, 0.2486, 0.3427], ["Ge", 0.2502, 0.9974, 0.3457], ["Ge", 0.9948, 0.7481, 0.3446], ["Ge", 0.2511, 0.4999, 0.3432], ["Ge", 0.4969, 0.2512, 0.3438], ["Ge", 0.7461, 0.9909, 0.3441], ["Ge", 0.4987, 0.7524, 0.3461], ["Ge", 0.7455, 0.4931, 0.3431], ["Ge", 0.125, 0.125, 0.3004], ["Ge", 0.375, 0.375, 0.3004], ["Ge", 0.125, 0.625, 0.3004], ["Ge", 0.375, 0.875, 0.3004], ["Ge", 0.625, 0.125, 0.3004], ["Ge", 0.875, 0.375, 0.3004], ["Ge", 0.625, 0.625, 0.3004], ["Ge", 0.875, 0.875, 0.3004], ["Ge", 0.0, 0.0, 0.2575], ["Ge", 0.25, 0.25, 0.2575], ["Ge", 0.0, 0.5, 0.2575], ["Ge", 0.25, 0.75, 0.2575], ["Ge", 0.5, 0.0, 0.2575], ["Ge", 0.75, 0.25, 0.2575], ["Ge", 0.5, 0.5, 0.2575], ["Ge", 0.75, 0.75, 0.2575], ["Ge", 0.125, 0.375, 0.2146], ["Ge", 0.375, 0.125, 0.2146], ["Ge", 0.125, 0.875, 0.2146], ["Ge", 0.375, 0.625, 0.2146], ["Ge", 0.625, 0.375, 0.2146], ["Ge", 0.875, 0.125, 0.2146], ["Ge", 0.625, 0.875, 0.2146], ["Ge", 0.875, 0.625, 0.2146], ["Ge", 0.0, 0.25, 0.1717], ["Ge", 0.25, 0.0, 0.1717], ["Ge", 0.0, 0.75, 0.1717], ["Ge", 0.25, 0.5, 0.1717], ["Ge", 0.5, 0.25, 0.1717], ["Ge", 0.75, 0.0, 0.1717], ["Ge", 0.5, 0.75, 0.1717], ["Ge", 0.75, 0.5, 0.1717], ["Ge", 0.125, 0.125, 0.1287], ["Ge", 0.375, 0.375, 0.1287], ["Ge", 0.125, 0.625, 0.1287], ["Ge", 0.375, 0.875, 0.1287], ["Ge", 0.625, 0.125, 0.1287], ["Ge", 0.875, 0.375, 0.1287], ["Ge", 0.625, 0.625, 0.1287], ["Ge", 0.875, 0.875, 0.1287], ["Ge", 0.0012, 0.9965, 0.0865], ["Ge", 0.254, 0.2496, 0.0846], ["Ge", 0.0034, 0.4934, 0.0841], ["Ge", 0.2511, 0.7509, 0.0849], ["Ge", 0.5017, 0.0001, 0.086], ["Ge", 0.7523, 0.2552, 0.0858], ["Ge", 0.4978, 0.5009, 0.0852], ["Ge", 0.7596, 0.7471, 0.0881], ["Ge", 0.131, 0.3698, 0.0392], ["Ge", 0.3876, 0.1313, 0.0414], ["Ge", 0.1232, 0.8733, 0.0415], ["Ge", 0.3808, 0.6327, 0.041], ["Ge", 0.6344, 0.3888, 0.0417], ["Ge", 0.8915, 0.1379, 0.0463], ["Ge", 0.6414, 0.8786, 0.0478], ["Ge", 0.878, 0.624, 0.0423], ["Ge", 0.0246, 0.2243, 0.9947], ["Ge", 0.2339, 0.0232, 0.0031], ["Ge", 0.0245, 0.7164, 0.9963], ["Ge", 0.2406, 0.5181, 0.9982], ["Ge", 0.5356, 0.2457, 0.9984], ["Ge", 0.7594, 0.0201, 0.0068], ["Ge", 0.5461, 0.74, 0.0042], ["Ge", 0.6966, 0.5716, 0.0039], ["O", 0.1686, 0.6601, 0.6421], ["O", 0.2502, 0.3076, 0.471], ["O", 0.2634, 0.3372, 0.6563], ["O", 0.2862, 0.936, 0.9609], ["La", 0.7343, 0.4426, 0.4932], ["N", 0.1042, 0.6218, 0.4522], ["Al", 0.111, 0.2197, 0.768], ["O", 0.17, 0.0641, 0.6018], ["O", 0.7733, 0.0395, 0.783], ["O", 0.7768, 0.4134, 0.8942], ["N", 0.5328, 0.8099, 0.9558], ["La", 0.7385, 0.8336, 0.9162], ["O", 0.5303, 0.0547, 0.4801], ["O", 0.6549, 0.226, 0.6398], ["O", 0.7964, 0.0852, 0.7025], ["O", 0.5205, 0.8079, 0.5099], ["O", 0.362, 0.2881, 0.7949], ["O", 0.9979, 0.4392, 0.6259], ["La", 0.6514, 0.203, 0.5718], ["La", 0.3597, 0.7454, 0.7088], ["O", 0.449, 0.803, 0.631], ["La", 0.1779, 0.4683, 0.5091], ["O", 0.8939, 0.8527, 0.8661], ["O", 0.6897, 0.6546, 0.8716], ["O", 0.4248, 0.6071, 0.5249], ["N", 0.6816, 0.6147, 0.5433], ["O", 0.9948, 0.1178, 0.7563], ["N", 0.7631, 0.6302, 0.627], ["O", 0.8363, 0.1667, 0.8586], ["La", 0.1687, 0.2813, 0.602], ["Al", 0.2327, 0.7242, 0.7909], ["O", 0.6235, 0.866, 0.8061], ["La", 0.3648, 0.9846, 0.5923], ["O", 0.6777, 0.58, 0.7712], ["La", 0.9678, 0.017, 0.8269], ["Al", 0.8306, 0.9284, 0.6897], ["O", 0.0396, 0.456, 0.8846], ["Al", 0.6718, 0.5272, 0.9031], ["O", 0.1238, 0.3553, 0.7416], ["N", 0.1147, 0.8323, 0.8078], ["La", 0.0495, 0.9479, 0.9337], ["Al", 0.8426, 0.1411, 0.7497], ["O", 0.2361, 0.1332, 0.7498], ["N", 0.0473, 0.6175, 0.5455], ["La", 0.2675, 0.9304, 0.8455], ["O", 0.5859, 0.2868, 0.8315], ["La", 0.9718, 0.6996, 0.628], ["N", 0.9418, 0.583, 0.5485], ["La", 0.8303, 0.3008, 0.6669], ["N", 0.639, 0.0173, 0.8997], ["La", 0.7577, 0.2061, 0.9224], ["N", 0.8169, 0.8276, 0.7377], ["Al", 0.3714, 0.7635, 0.5155], ["O", 0.2124, 0.8792, 0.7056], ["La", 0.0574, 0.684, 0.863], ["O", 0.7796, 0.4012, 0.5767], ["La", 0.3386, 0.6467, 0.6081], ["O", 0.6603, 0.4332, 0.696], ["N", 0.3805, 0.7898, 0.786], ["N", 0.9446, 0.2808, 0.9518], ["O", 0.5192, 0.5081, 0.9034], ["La", 0.7296, 0.962, 0.5118], ["N", 0.202, 0.6352, 0.7452], ["La", 0.7487, 0.6262, 0.7001], ["O", 0.7368, 0.5707, 0.951], ["Al", 0.5699, 0.6625, 0.5082], ["O", 0.3778, 0.5611, 0.6769], ["La", 0.1495, 0.2653, 0.8893], ["Al", 0.4843, 0.9054, 0.7817], ["O", 0.2981, 0.8078, 0.5585], ["O", 0.832, 0.9916, 0.9599], ["O", 0.1704, 0.8143, 0.9004], ["La", 0.4722, 0.3887, 0.6601], ["La", 0.5679, 0.0687, 0.6817], ["O", 0.4951, 0.2051, 0.7306], ["La", 0.3312, 0.7339, 0.9352], ["N", 0.9666, 0.8959, 0.6622], ["O", 0.9507, 0.6201, 0.6954], ["N", 0.1067, 0.13, 0.4487], ["N", 0.5254, 0.4924, 0.6015], ["Al", 0.9338, 0.4303, 0.5785], ["O", 0.3758, 0.0535, 0.6579], ["Al", 0.7026, 0.9137, 0.7609], ["La", 0.4825, 0.6626, 0.8374], ["La", 0.0414, 0.7848, 0.7305], ["O", 0.9393, 0.9848, 0.4745], ["O", 0.9456, 0.4288, 0.4684], ["N", 0.5144, 0.2708, 0.9463], ["La", 0.1845, 0.059, 0.6838], ["O", 0.027, 0.3438, 0.5471], ["La", 0.9486, 0.2083, 0.4975], ["Al", 0.4409, 0.342, 0.8376], ["O", 0.9478, 0.7593, 0.9511], ["Al", 0.4535, 0.461, 0.5532], ["O", 0.9706, 0.1911, 0.6385], ["O", 0.3278, 0.4802, 0.9553], ["Al", 0.6826, 0.53, 0.5922], ["N", 0.3032, 0.4015, 0.5554], ["O", 0.5621, 0.9288, 0.7358], ["O", 0.7, 0.9033, 0.6618], ["La", 0.6372, 0.0924, 0.8351], ["O", 0.8429, 0.1144, 0.5487], ["N", 0.1307, 0.1165, 0.9752], ["La", 0.9008, 0.3689, 0.8306], ["O", 0.5544, 0.3721, 0.5245], ["N", 0.8142, 0.75, 0.4811], ["O", 0.6299, 0.9916, 0.572], ["Al", 0.3824, 0.1641, 0.7657], ["Al", 0.4251, 0.3935, 0.9231], ["O", 0.1119, 0.0502, 0.8768], ["O", 0.2449, 0.6303, 0.8349], ["O", 0.4393, 0.1577, 0.5628], ["La", 0.1507, 0.4958, 0.6896], ["La", 0.6085, 0.3843, 0.7641], ["O", 0.7991, 0.2862, 0.7589], ["La", 0.4847, 0.0205, 0.9404], ["O", 0.4502, 0.483, 0.8121], ["N", 0.3425, 0.3275, 0.8806], ["N", 0.879, 0.8346, 0.5572], ["La", 0.9619, 0.0169, 0.6022], ["O", 0.6405, 0.1163, 0.9882], ["O", 0.9381, 0.5725, 0.8161], ["N", 0.1296, 0.6131, 0.9736], ["O", 0.4069, 0.8222, 0.8796], ["N", 0.6134, 0.6029, 0.4568], ["La", 0.0242, 0.802, 0.4986], ["La", 0.6444, 0.8074, 0.6062], ["La", 0.7911, 0.6999, 0.809], ["La", 0.4217, 0.2296, 0.5013], ["O", 0.2674, 0.7776, 0.4764], ["N", 0.0852, 0.27, 0.8208], ["La", 0.9412, 0.4832, 0.9414], ["Al", 0.8143, 0.7002, 0.5357], ["O", 0.4342, 0.045, 0.7987], ["La", 0.2232, 0.4494, 0.7978], ["N", 0.7458, 0.2342, 0.4796]]}, "definitions": "The barrier for holes is the channel's valence edge less the insulator's, and that for electrons is the insulator's conduction edge less the channel's. By our own rule, the glass's valence edge passes over one filled level for every 20 anions, which in oxides usually puts it 0.2 to 0.7 eV under the highest, and with nitrogen can put it further. Its conduction edge passes over up to as many empty levels that are spread over fewer than ten atoms.", "notes_on_the_results": {"why_null": "Most of this design's stacks have no gap, so charge can cross their interfaces and pin the line-up. The mean barriers are left null, as are those of each stack with no gap."}, "run_times": ["r²SCAN and HSE06 on the channel's crystal in our DFT code (8 atoms): 44 s on 16 vCPUs (Intel Xeon).", "melt, quench and vibrations of the glass with PET-MAD, 6 runs (99 atoms): 1,739 to 2,345 s each on 4 vCPUs (AMD EPYC).", "r²SCAN relaxation of the glass in our DFT code, 6 runs (99 atoms): 188 to 431 s each on 16 vCPUs (AMD EPYC).", "levels of the glass in our DFT code, once with HSE06 and twice with dielectric-dependent PBE0, 6 runs (99 atoms): 230 to 363 s each on 16 vCPUs (AMD EPYC).", "melt and quench of the insulator on the channel with PET-MAD, 10 runs (224 atoms): 849 to 2,322 s each on 16 vCPUs (AMD EPYC).", "r²SCAN relaxation of the stack in our DFT code, 10 runs (224 atoms): 417 to 1,387 s each on 16 vCPUs (Intel Xeon)."]}